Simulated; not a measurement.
{"formula": "ZnAlON", "space_group": "Pmc2_1", "property": "surface energy and band edges", "of": {"face": "(0 1 0)", "termination": "O, with Al at 0.14 Å beneath it as cut"}, "method": {"name": "r²SCAN on a slab, with HSE06 for the band edges that are marked so", "program": "dft", "known_error": "In our tests on ten faces, ionisation energies were on average 0.4 eV off in HSE06 and 0.8 in r²SCAN, and up to 1.1 and 1.7 too low (MgO), and seven faces' affinities 0.3 and 0.4 eV off on average, and up to 0.9 and 1.2; the surface energy is untested."}, "notes": ["The cut breaks 12.5 Al–O (1.82 Å) bonds per nm², for the two new faces together.", "The slab is bare and stoichiometric. A learned potential (PET-OMat) chose its cut and starting positions, from which r²SCAN relaxed it, with its middle held. A reconstruction may have been missed.", "The remaining notes are on the crystal's structure and ground state.", "The gap of an oxide of Zn, Cd, In or tetravalent Sn in r²SCAN is often half the real one."], "structure": {"cell": {"a": 3.146, "b": 5.514, "c": 5.084}, "sites": [["Zn", "2a", 0, 0.1504, 0], ["Al", "2b", 0.5, 0.3352, 0.4872], ["O", "2b", 0.5, 0.3609, 0.8456], ["N", "2a", 0, 0.1899, 0.3849]], "relaxed_in": "r²SCAN", "starting_structure": "a calculated one from the Open Quantum Materials Database", "slab": {"atoms": 32, "thickness_A": 22.1, "surface_cell": {"a": 3.15, "b": 5.08, "gamma": 90.0}}}, "values": {"surface_energy_J_per_m2": 1.85, "ionisation_energy_eV": 5.7, "electron_affinity_eV": 3.21, "ionisation_energy_hse06_eV": 6.33, "electron_affinity_hse06_eV": 2.89, "gap_at_face_eV": 2.48, "tensile_surface_stress_averaged_over_directions_N_per_m": -1.9, "outer_atoms_move_out_from_slab_middle_A": {"O": -0.12}}, "ground_state": {"method": "r²SCAN", "program": "dft", "energy_above_hull_meV_per_atom": 0, "magnetic_order": "none"}, "notes_on_the_results": {"notes": ["Another cut of this face gives 1.75 J/m²."]}, "run_times": {"this_property": ["The learned potential PET-OMat, first guess at the structure, which DFT may not use (8 atoms): 7 s on 4 vCPUs (AMD EPYC).", "The learned potential PET-OMat, screening and relaxations of candidate slabs, 4 runs (at most 128 atoms): from 42 s (1 face) to 6.1 min (13 faces) on 16 vCPUs, summing to 8.6 min.", "r²SCAN relaxation in a fixed cell, 6 runs (cell with vacuum): from 11 s (24 atoms, 24 k-points, 4 steps) to 21 s (48 atoms, 12 k-points, 5 steps) on 16 vCPUs (AMD EPYC), summing to 1.7 min.", "r²SCAN single point, 13 runs: from 8 s (8 atoms, 140 k-points) to 38 s (32 atoms, 16 k-points, cell with vacuum) on 4 vCPUs (AMD EPYC), summing to 4.4 min.", "r²SCAN single point, 10 runs: from 18 s (48 atoms, 16 k-points, cell with vacuum) to 2.6 min (80 atoms, 72 k-points, cell with vacuum) on 16 vCPUs (AMD EPYC), summing to 9.1 min.", "r²SCAN single point with band energies, 3 runs (cell with vacuum): from 27 s (48 atoms, 16 k-points, bands at 22 k-points) to 29 s (32 atoms, 28 k-points, bands at 37 k-points) on 16 vCPUs (AMD EPYC), summing to 84 s.", "r²SCAN single point with band energies (8 atoms, 108 k-points, bands at 1 k-point): 6 s on 4 vCPUs (AMD EPYC).", "HSE06 single point with band energies (8 atoms, 108 k-points, bands at 4 k-points): 15 s on 16 vCPUs (AMD EPYC).", "HSE06 single point, 3 runs (cell with vacuum): from 49 s (24 atoms, 12 k-points) to 3.8 min (32 atoms, 6 k-points) on 16 vCPUs (AMD EPYC), summing to 5.4 min.", "Together these used 7.3 vCPU-hours.", "These runs were for 6 cuts of its faces together."]}}